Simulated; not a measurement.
{"formula": "ZnCo4S8", "space_group": "F-43m", "property": "magnetic ground state among collinear orders", "method": {"name": "r²SCAN", "program": "dft", "known_error": "On metals of V to Ni other than oxides and halides in our tests, it told rightly whether a magnet has a net moment or is an antiferromagnet in 82 of 96, made strong magnets' net moments 14% too large on average, and gave moments to 13 of 22 that have no magnetic order. Its competing phases and elements may have used any of our builds. Put on one zero, their energies agreed within 0.13 meV per atom in nine of ten, but about one magnetic run in fifty ended in another state."}, "structure": {"cell": {"a": 9.476}, "sites": [["Zn", "4a", 0, 0, 0], ["Co", "16e", 0.3776, 0.3776, 0.3776], ["S", "16e", 0.1389, 0.1389, 0.1389], ["S", "16e", 0.6122, 0.6122, 0.6122]], "relaxed_in": "r²SCAN", "starting_structure": "a calculated one from the Alexandria database"}, "values": {"magnetic_order": "none", "kind_of_order_is_decided_in_this_method": true, "net_moment_μB_per_formula_unit": 0.0}, "ground_state": {"method": "r²SCAN", "program": "dft", "energy_above_hull_meV_per_atom": 81}, "notes_on_the_results": {"notes": ["No lower state came from starting with parallel or opposed spins. The first, coarse run had moments, which died in the relaxation."]}}